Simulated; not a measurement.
{"formula": "Ba2TiGe2O8", "space_group": "P4bm", "property": "relaxed structure and ground state", "method": {"name": "PBE+D3", "program": "dft", "in_general": "The crystal is relaxed with density functional theory in a plane-wave PAW code, using PBE+D3, with spin. That is PBE, a GGA functional, with the D3(BJ) correction for dispersion forces. DFT starts from a learned potential's guess (PET-MAD or PET-OMat) where that lies near the starting structure, and from the starting structure too where the guess goes far. A few collinear magnetic orders are tried wherever a moment survives, and the relaxation keeps the starting symmetry unless such an order lowers it. All this is at 0 K, for perfectly ordered crystals, without zero-point energy, spin–orbit coupling or a Hubbard U."}, "structure": {"cell": {"a": 8.789, "c": 5.386}, "sites": [["Ba", "4c", 0.1719, 0.6719, 0], ["Ti", "2a", 0, 0, 0.4402], ["Ge", "4c", 0.3675, 0.8675, 0.4775], ["O", "2a", 0, 0, 0.7543], ["O", "2b", 0.5, 0, 0.3368], ["O", "4c", 0.3723, 0.8723, 0.7981], ["O", "8d", 0.0817, 0.1976, 0.3244]], "relaxed_in": "PBE+D3", "starting_structure": "a measured one from the Crystallography Open Database", "before_relaxation": {"space_group": "Cmm2", "cell": {"a": 12.292, "b": 12.31, "c": 5.366}, "sites": [["Ba", "4d", 0.1723, 0, 0], ["Ba", "4e", 0, 0.3277, 0.0007], ["Ti", "4c", 0.25, 0.25, 0.5377], ["Ge", "4d", 0.3695, 0, 0.5037], ["Ge", "4e", 0, 0.1325, 0.5142], ["O", "2a", 0, 0, 0.6548], ["O", "2b", 0, 0.5, 0.6348], ["O", "4c", 0.25, 0.25, 0.2177], ["O", "4d", 0.3734, 0, 0.189], ["O", "4e", 0, 0.1246, 0.1925], ["O", "8f", 0.1143, 0.1914, 0.6548], ["O", "8f", 0.1922, 0.3924, 0.6368]]}}, "values": {"volume_Å3_per_atom": 16.0, "density_g_per_cm3": 4.76, "formation_energy_eV_per_atom": -2.517, "band_gap_eV": 3.82, "least_direct_gap_eV": 3.87, "magnetic_order": "none"}, "measured": ["Measured at an unlisted temperature, in space group Cmm2: a = 12.292 Å, b = 12.310 Å and c = 5.366 Å (Nippon Kagaku Kaishi, page 1557, 1981; COD 1535735). The relaxed volume is 2.5% larger. The relaxed crystal is more symmetric than the measured one: its cell's shape differs by strains of up to 0.4%, and its atoms are displaced by up to 0.12 Å."], "notes_on_the_results": {"notes": ["Relaxed Ba₂TiGe₂O₈: space group P4bm, 26 atoms in the primitive cell, 16.00 Å³ per atom, 4.76 g/cm³", "The crystal began in space group Cmm2 with 26 atoms in the primitive cell, and ended within 0.03 Å of this higher symmetry.", "Neighbours: Ba has 10 O (8 at 2.72 to 3.06 and 2 at 3.51 Å) [3 more O at 4.16 to 4.24 Å]. Ti has 5 O (1 at 1.69 and 4 at 1.98 Å) [TiO₅ square pyramid]. Ge has 4 O (1 at 1.73, 2 at 1.76 and 1 at 1.81 Å) [GeO₄ tetrahedron, angles 101 to 119°]. O1 has 1 Ti at 1.69 Å and 4 Ba at 3.51 Å. O2 has 2 Ge at 1.81 Å (131° apart) and 2 Ba at 2.80 Å. O3 has 1 Ge at 1.73 Å and 3 Ba (1 at 2.72 and 2 at 2.88 Å). O4 has 1 Ge at 1.76 Å, 1 Ti at 1.98 Å (Ge–O–Ti 133°) and 2 Ba at 2.79 and 3.06 Å. The shortest Ge–Ge distance is 3.29 Å, Ti–Ge 3.44 Å and Ba–Ge 3.54 Å.", "DFT ends in this structure both from the starting structure and from a learned potential's guess.", "Formation energy: −2.517 eV per atom, from bcc Ba (space group Im-3m), ω-Ti (space group P6/mmm; PBE+D3 puts this form 15 meV per atom lower than hcp Ti), Ge (space group Fd-3m) and O₂ molecules.", "Magnetism: no moments survive from a start with parallel spins.", "Band gap (PBE+D3): 3.82 eV, indirect, from a point near k = (0.25, 0.25, 0) to Γ. At their nearest, the two edges' k-points lie 0.25 Å⁻¹ apart. The least direct gap is 3.87 eV, at Γ. Here k is in the reciprocal axes of the conventional cell."]}, "run_times": {"this_calculation": ["PBE+D3 single point, 3 runs (26 atoms): from 31 s (90 k-points) to 71 s (24 k-points, spin-polarised) on 4 vCPUs (Intel Xeon), summing to 2.4 min.", "PBE+D3 relaxation, 2 runs (26 atoms): 37 s (16 k-points, 6 steps) and 51 s (24 k-points, 9 steps) on 4 vCPUs (Intel Xeon).", "PBE+D3 single point with band energies, 2 runs (26 atoms, 24 k-points): 31 s (bands at 33 k-points) and 44 s (bands at 25 k-points) on 4 vCPUs (Intel Xeon).", "s-dftd3, D3 dispersion energies at several volumes (26 atoms): 1 s on 4 vCPUs (AMD EPYC).", "Together these used 20 vCPU-minutes."]}}